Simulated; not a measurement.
{"formula": "Na3Er2SbTe6", "space_group": "C2/m", "property": "Mössbauer parameters", "of": {"nucleus": "121Sb"}, "method": {"name": "r²SCAN+rVV10", "program": "our DFT code", "known_error": "In our tests its isomer shifts missed 16 measured ones by 0.5 mm/s on average, and its quadrupole couplings missed 83 measured ones of various elements, three of them Sb's, by 10% in the median."}, "notes": ["The parameters are for atoms at rest. Velocities are for the γ ray of 37.13 keV. The coupling is eQVzz, for the ground level's tabulated quadrupole moment Q of −543 mb (Stone, IAEA, INDC(NDS)-0833, 2021).", "The isomer shift is against InSb, from the density at the nucleus by a straight line that is fitted to the measured shifts of 16 sites. In our tests that line put InSb itself at +0.47 mm/s, and not at zero. How well it ranks similar crystals hasn't been tested. Any hyperfine field from the 4f moments of Er is left out.", "Spin–orbit coupling is left out, which can move the gradients at and beside Sb and Te. In our tests it moved some heavy elements' by next to nothing, and Bi's in Bi₂Se₃ by over half.", "The remaining notes are on the crystal's structure and ground state.", "Er is calculated as trivalent, with its 4f electrons held in the core, so their moment and levels are left out. Its PAW file is pslibrary's, regenerated with an added f projector that was set by agreement with VASP.", "The gap in r²SCAN+rVV10 is usually too narrow, but the 4f levels that are left out, above all Pr's and Tb's, can really lie inside a wide gap, and make the real one narrower still.", "With spin–orbit coupling a gap in r²SCAN+rVV10 is usually too narrow, so it needn't be nearer the real one than the gap without.", "The ground state's values with spin–orbit coupling are our DFT code's without it, plus the changes that VASP finds in r²SCAN, since our DFT code can't add it with our PAW files that hold 4f electrons in the core."], "caution": "The crystal's structure or ground state is in some doubt; see the notes after the results.", "structure": {"cell": {"a": 7.586, "b": 13.136, "c": 7.827, "beta": 108.83}, "sites": [["Na", "2a", 0, 0, 0], ["Na", "4g", 0, 0.3371, 0], ["Er", "4h", 0, 0.1671, 0.5], ["Sb", "2d", 0, 0.5, 0.5], ["Te", "4i", 0.2429, 0, 0.7312], ["Te", "8j", 0.2446, 0.3332, 0.7329]], "relaxed_in": "r²SCAN+rVV10", "starting_structure": "a calculated one from the Alexandria database"}, "values": {"sites": {"Sb": {"isomer_shift_mm_per_s": -7.18, "quadrupole_coupling_mm_per_s": 1.43, "Vzz_1e21_V_per_m2": -3.26, "asymmetry": 0.02, "Vzz_axis": "at 56° to its shortest bond (to Te)"}}}, "ground_state": {"method": "r²SCAN+rVV10", "program": "our DFT code", "energy_above_hull_meV_per_atom": 4, "magnetic_order_without_4f_moments": "none"}, "notes_on_the_results": {"notes": ["By Löwdin's projections, Sb's valence shell holds 1.95 s and 2.56 p electrons, of which the p orbital along the axis of Vzz holds 0.88 electrons, and the two across it 0.84 each on average. These counts move charge from anions to cations, so they compare only between sites with like neighbours, and to about 0.03 electron. In our tests an imbalance of under 0.2 electron followed the gradient poorly. In a few test crystals an s electron was worth about −19 mm/s of shift, and a p electron +1.", "The remaining notes are on the crystal's structure and ground state.", "The ground state's band edges weren't searched for again with spin–orbit coupling, so its gap with that may be too wide."]}, "run_times": {"this_property": ["Our DFT code, r²SCAN+rVV10 single point with electric field gradients (12 atoms, 96 k-points): 10 s on 16 vCPUs (AMD EPYC).", "Our DFT code, r²SCAN+rVV10 single point (12 atoms, 96 k-points): 17 s on 16 vCPUs (Intel Xeon).", "Together these used 7.2 vCPU-minutes."]}}